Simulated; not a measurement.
{"reaction": "GaH2(NCO) → GaH2 + NCO", "what": "Loss of NCO from dihydrido(isocyanato)gallium as a radical, in the gas", "ligands": {"NCO": "isocyanato"}, "about": "Each species is calculated as one uncharged molecule in vacuum, in its lowest form found, whatever its form in a real solid, liquid or vapour. Molecules are chosen to fill series, and some have never been made.", "series": ["Loss of NCO from MH2(NCO) as a radical, in the gas", "Loss of X from GaH2X as a radical, in the gas", "Loss of NCO from Ga(NCO)Z2 as a radical, in the gas"], "method": {"program": "The DFT code, in Gaussian basis sets, with all electrons and scalar relativity (X2C).", "structures": "Shapes, conformers and spins were searched with the learned potential OrbMol-v2. The lowest few of each spin were then relaxed in PBE0-D3(BJ), which also gave the harmonic vibrations. That used x2c-TZVPPall on C and H, and the energies' basis on other atoms.", "energies": "Single points on those structures, each with a search for lower electronic states, in x2c-TZVPPall (quadruple zeta from K on) with added diffuse functions, and with no counterpoise correction. Open shells are unrestricted, and so is a singlet where that lowers it. Each species has the spin that is lowest in ωB97M-V, which is the main method. ωB97M(2) is a double hybrid.", "CCSD(T)": "On restricted Hartree–Fock orbitals, in x2c-TZVPPall, plus MP2's change on going to x2c-QZVPPall with added diffuse functions. Hf to Hg instead have cc-pwCVTZ-PP and cc-pwCVQZ-PP, with core potentials. The valence is correlated, with any shells just under it, and the rest is frozen. It isn't extrapolated to a complete basis.", "thermal_terms": "An ideal gas at 1 bar, of rigid rotors with PBE0-D3(BJ)'s unscaled harmonic vibrations. The entropy of modes under about 100 cm⁻¹ is damped by Grimme's formula. Only one conformer counts, so entropies and free energies of floppy molecules are rough. All the methods share these terms, and the spin–orbit shift.", "charges_and_bond_orders": "Intrinsic charges and spin populations come from the DFT code's own form of intrinsic atomic orbitals, and bond orders are Wiberg–Mayer indices in similar orbitals.", "spin_orbit_coupling": "Only degenerate radicals' first-order lowering is counted, from their PBE0 orbitals, or for a free atom from the DFT code's built-in PBE atom."}, "check_against_measurements": "This reaction counts as unchecked, as the check had too few cases like it. On 36 measured main-group bond enthalpies (nearly all to H, halogens or alkyls, and none of them to Ga or In), ωB97M-V is off by a mean of 10 kJ/mol (3.1%), and passes the marks that were set beforehand.", "check_of_the_search": "Of 139 random reactions that were searched again, with 2.5 times the effort and other random starts, 0 of 263 species and 2 of 32 saddles came out over 4 kJ/mol lower. The largest fall in a barrier was 41 kJ/mol (13%). The reaction enthalpies moved by a mean of 0.1 kJ/mol (0.04%). That leaves out 1 whose repeat hadn't ended.", "products_less_reactants": {"enthalpy_at_298_K_kJ_per_mol": {"ωB97M-V": 439.8, "PBE0-D3(BJ)": 437.2, "r²SCAN-D4": 430.4, "ωB97M(2)": 450.1, "CCSD(T)": 447.6}, "agreement": "The 5 values agree on its sign. They span 20 kJ/mol, or 4% of ωB97M-V's.", "its_parts_kJ_per_mol": {"ωB97M-V electronic energy": 453.8, "spin–orbit shift": -0.5, "PBE0-D3(BJ) zero-point energy": -17.3, "heating to 298 K": 3.8}, "PBE0-D3(BJ)_entropy_at_298_K_J_per_mol_K": 146, "ωB97M-V_Gibbs_energy_at_1_bar_kJ_per_mol": {"298 K": 396, "500 K": 365, "700 K": 335}, "D3(BJ)_dispersion's_part_of_PBE0's_value_kJ_per_mol": 3.9}, "the_broken_bond_in_PBE0-D3(BJ)": {"ligand": "NCO", "distances_Å": {"Ga–N": 1.834}, "bond_order": 0.82, "relaxed_force_constant_N_per_m": 289, "ligand's_intrinsic_charge_e": -0.45, "ligand's_Bader_charge_e": -0.67, "electronic_energy_to_part_the_unrelaxed_fragments_kJ_per_mol": 457, "their_relaxation_afterwards_kJ_per_mol": {"the rest": -5, "the ligand": -2}}, "ceilings_on_the_rate": {"method": "A rough ceiling, as no path was searched: the equilibrium constant, times the rate at which the two products would rejoin if every collision of hard spheres 5 Å across did so, and at most kT/h. A barrier to rejoining, a change of spin or the need to line up makes the real rate lower, perhaps by powers of ten. It's the forward rate alone, in the high-pressure limit, so a small molecule at a reactor's pressure can be far slower, and a surface far faster. The rates aren't checked against measurements, and an error of 10 kJ/mol changes one 8-fold at 300 °C. The methods share their entropies, whose error can be tenfold too, and isn't in the spread.", "200 °C": {"log10_of_the_rate_per_s": {"ωB97M-V": -30.9, "PBE0-D3(BJ)": -30.6, "r²SCAN-D4": -29.9, "ωB97M(2)": -32.1, "CCSD(T)": -31.8}, "spread_across_methods_in_powers_of_ten": 2.2, "in_ωB97M-V": {"set_by": "the products' parting", "ΔH_kJ_per_mol": 439, "log10_of_the_prefactor_of_exp(−ΔH/RT)_per_s": 17.6}}, "300 °C": {"log10_of_the_rate_per_s": {"ωB97M-V": -22.5, "PBE0-D3(BJ)": -22.2, "r²SCAN-D4": -21.6, "ωB97M(2)": -23.4, "CCSD(T)": -23.2}, "spread_across_methods_in_powers_of_ten": 1.8, "in_ωB97M-V": {"set_by": "the products' parting", "ΔH_kJ_per_mol": 439, "log10_of_the_prefactor_of_exp(−ΔH/RT)_per_s": 17.5}}, "400 °C": {"log10_of_the_rate_per_s": {"ωB97M-V": -16.5, "PBE0-D3(BJ)": -16.3, "r²SCAN-D4": -15.8, "ωB97M(2)": -17.3, "CCSD(T)": -17.1}, "spread_across_methods_in_powers_of_ten": 1.5, "in_ωB97M-V": {"set_by": "the products' parting", "ΔH_kJ_per_mol": 438, "log10_of_the_prefactor_of_exp(−ΔH/RT)_per_s": 17.5}}}, "species": [{"species": "GaH2(NCO)", "name": "dihydrido(isocyanato)gallium", "formula": "CH2GaNO", "spin": "singlet", "starts_relaxed": {"by the learned potential": 24, "by DFT, until clearly higher": 3}, "in_PBE0-D3(BJ)": {"bonds_to_the_centre": [{"ligand": "H", "count": 2, "distances_Å": {"Ga–H": 1.537}, "bond_order": 0.94, "relaxed_force_constant_N_per_m": 246, "ligand's_intrinsic_charge_e": -0.15}, {"ligand": "NCO", "count": 1, "distances_Å": {"Ga–N": 1.834}, "bond_order": 0.82, "relaxed_force_constant_N_per_m": 289, "ligand's_intrinsic_charge_e": -0.45}], "angles_degrees": {"H–Ga–H": [130], "H–Ga–N": [114, 116]}, "centre's_charge_e": {"intrinsic": 0.75, "Bader": 1.38}, "dipole_moment_D": 2.93, "highest_filled_level_eV": -8.28, "orbital_gap_eV": 6.35, "zero_point_energy_kJ_per_mol": 70.4, "entropy_at_298_K_J_per_mol_K": 311, "strongest_harmonic_infrared_bands_[cm⁻¹,km/mol]": [[632, 111], [744, 128], [2034, 119], [2059, 135], [2355, 1471]], "atoms_Å": "Ga 0.000 0.000 0.000; H 0.552 -1.431 -0.099; H 0.563 1.325 -0.550; O -3.312 1.517 1.741; C -2.443 0.859 1.324; N -1.580 0.128 0.923"}}, {"species": "GaH2", "name": "gallium dihydride", "formula": "H2Ga", "spin": "doublet", "⟨S²⟩_in_ωB97M-V": 0.752, "starts_relaxed": {"by the learned potential": 8, "by DFT, until clearly higher": 3}, "in_PBE0-D3(BJ)": {"bonds_to_the_centre": [{"ligand": "H", "count": 2, "distances_Å": {"Ga–H": 1.58}, "bond_order": 0.95, "relaxed_force_constant_N_per_m": 196, "ligand's_intrinsic_charge_e": -0.14}], "angles_degrees": {"H–Ga–H": [121]}, "centre's_charge_e": {"intrinsic": 0.29, "Bader": 0.75}, "centre's_intrinsic_spin_population": 0.84, "dipole_moment_D": 0.19, "highest_filled_level_eV": -5.59, "orbital_gap_eV": 3.2, "zero_point_energy_kJ_per_mol": 26.4, "entropy_at_298_K_J_per_mol_K": 225, "strongest_harmonic_infrared_bands_[cm⁻¹,km/mol]": [[737, 116], [1803, 93], [1872, 370]], "atoms_Å": "Ga 0.000 0.000 0.000; H -1.482 -0.367 0.408; H 0.833 -0.936 -0.963"}}, {"species": "NCO", "name": "the neutral radical of the isocyanato ligand", "formula": "CNO", "smiles": "[N]=C=O", "spin": "doublet", "⟨S²⟩_in_ωB97M-V": 0.764}], "run_times": ["search over shapes, conformers and spins, with the learned potential OrbMol-v2, 3 runs (3 to 6 atoms): 10 to 32 s each on 4 vCPUs (AMD EPYC).", "PBE0-D3(BJ) relaxations and vibrations, in the DFT code, 3 runs (3 to 6 atoms): 53 to 180 s each on 4 vCPUs (AMD EPYC, Intel Xeon).", "single points in four functionals, with PBE0's charges and bond orders, in the DFT code, 3 runs (3 to 6 atoms): 19 to 42 s each on 4 vCPUs (AMD EPYC).", "CCSD(T) in a triple-zeta basis, and MP2 in a quadruple-zeta one, in the DFT code (6 atoms): 19 s on 8 vCPUs (AMD EPYC).", "CCSD(T) in a triple-zeta basis, and MP2 in a quadruple-zeta one, in the DFT code, 2 runs (3 atoms): 11 to 20 s each on 4 vCPUs (AMD EPYC).", "PBE0-D3(BJ) single points of the two unrelaxed fragments, in the DFT code (3 atoms): 10 s on 4 vCPUs (AMD EPYC)."]}